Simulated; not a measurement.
{"formula": "Tl2HgBe2Cl6", "space_group": "P-1", "property": "orbital make-up of the electronic states", "method": {"name": "r²SCAN+rVV10, with Löwdin's projections of the states", "program": "our DFT code", "known_error": "In our tests on 61 crystals, our DFT code and VASP agreed within 0.05 eV on a centre and 1 point on a share nine times in ten, but another choice of orbitals often changes a share by 10 to 60% of itself, and typically moves a centre by 0.1 eV, or by 0.3 for an early metal's d and 0.7 for a metal's p."}, "notes": ["Our DFT code projects the states on free atoms' orbitals, made orthogonal by Löwdin's method, and our own script averages over energy, so counts and shares are approximate.", "A shell's centre is the mean energy of the middle 80% of its filled states, over all its element's atoms, and its marks are the means around their 10% and 90% points. Its count includes its share of the bonds, so a formally empty shell has one too.", "Energies are from the valence-band top, and states are counted down to −17 eV. A shell may have gaps between its marks, so its centre is a mean and needn't be a level. Weight in a distant band can pull a mark far out, and the centre too.", "The shares of the highest filled and the lowest empty state are means over any states that are degenerate with them. Those within 0.3 eV can differ, since a flatter band nearby can outweigh that state.", "These states are calculated without spin–orbit coupling, which would split Hg 5d and Tl 6p.", "The remaining notes are on the crystal's structure and ground state.", "Without spin–orbit coupling, the gap in r²SCAN+rVV10 of a halide of Tl or Pb is typically about 10% too narrow.", "With spin–orbit coupling a gap in r²SCAN+rVV10 is usually too narrow, so it needn't be nearer the real one than the gap without."], "caution": "Some of these results are doubtful; see the notes after them.", "values": {"filled_shells": {"Tl 6s": {"electrons_per_atom": 1.9, "centre_eV": -3.52, "lower_mark_eV": -5.2, "upper_mark_eV": -1.0}, "Tl 6p": {"electrons_per_atom": 0.7, "centre_eV": null, "lower_mark_eV": null, "upper_mark_eV": -0.8}, "Hg 5d": {"electrons_per_atom": 10.0, "centre_eV": -4.24, "lower_mark_eV": -4.5, "upper_mark_eV": -4.0}, "Cl 3p": {"electrons_per_atom": 5.4, "centre_eV": -2.62, "lower_mark_eV": -4.8, "upper_mark_eV": -1.3}}, "shares_within_0.3_eV_of_the_valence_band_top_percent": {"Cl 3p": 24, "Tl 6s": 7, "Tl 6p": 6, "the rest": 63}, "shares_within_0.3_eV_of_the_conduction_band_bottom_percent": {"Tl 6p": 80, "Cl 3p": 5, "Tl 6s": 1, "the rest": 15}, "shares_of_the_highest_filled_state_percent": {"Cl 3p": 27, "Tl 6s": 9, "Tl 6p": 6, "the rest": 58}, "shares_of_the_lowest_empty_state_percent": {"Tl 6p": 82, "Cl 3p": 3, "Tl 6s": 1, "the rest": 14}}, "structure": {"cell": {"a": 6.05, "b": 6.945, "c": 7.551, "alpha": 97.19, "beta": 80.74, "gamma": 76.65}, "sites": [["Tl", "2i", 0.3798, 0.7883, 0.2386], ["Hg", "1a", 0, 0, 0], ["Be", "2i", 0.1632, 0.3257, 0.4364], ["Cl", "2i", 0.2018, 0.1133, 0.59], ["Cl", "2i", 0.1834, 0.5889, 0.588], ["Cl", "2i", 0.3731, 0.2581, 0.1967]], "relaxed_in": "r²SCAN+rVV10", "starting_structure": "a calculated one from the Alexandria database"}, "ground_state": {"method": "r²SCAN+rVV10", "program": "our DFT code", "energy_above_hull_meV_per_atom": 66, "magnetic_order": "none"}, "notes_on_the_results": {"notes": ["Part of Tl 6p lies far down, among the s bands, which pull its lower mark down to −14.4 eV, and can pull its centre too, which comes out at −3.78 eV, so neither is given as a value.", "The rest of the states lies in shells that aren't named, such as most elements' outer s, or in no orbital, as between the atoms. At the valence-band top it is so large that the named shells are a poor description. Most metals' empty p shells aren't projected on, so their neighbours' counts and shares take in part of that weight.", "The remaining notes are on the crystal's structure and ground state.", "The crystal's relaxation moved far from the starting structure.", "Started from a learned potential's guess instead, DFT relaxes the crystal into another form, with space group P-1 and 27.14 Å³ per atom, which is 6 meV per atom lower, and which the energy above the hull doesn't count."]}, "run_times": {"this_property": ["Our DFT code, r²SCAN+rVV10 single point with density of states (11 atoms, 80 k-points, 720-point k-mesh for the density of states): 74 s on 16 vCPUs (Intel Xeon)."]}}